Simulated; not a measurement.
{"formula": "CrSn2F6", "space_group": "P-1", "property": "Bader charges", "method": {"name": "r²SCAN+U+rVV10 (U = 1 eV on Cr), with Bader's analysis of the density", "program": "our DFT code", "known_error": "In our tests on over 100 crystals, our DFT code's and VASP's mean charges of an element differed by 0.01 e in the median, and by about 0.3 e at most, in perchlorates, where our DFT code's match a calculation with all the electrons."}, "notes": ["A Bader charge is not an oxidation state: in a salt it's usually smaller, and in an alloy it also counts how the atoms share the space.", "Our own script averages the atoms' charges, and gives any maximum of the density on a bond between two like atoms of a non-metal or metalloid to those atoms.", "The values leave out spin–orbit coupling.", "The remaining notes are on the crystal's structure and ground state.", "In our tests on five chlorides and bromides, the gap in r²SCAN with a U was up to 1.5 eV too narrow. We have tested no fluoride, whose gap may be several eV too narrow.", "r²SCAN+U+rVV10 can choose the wrong magnetic order, or give one to a crystal that really has none."], "caution": "The crystal's structure or ground state is in some doubt; see the notes after the results.", "structure": {"cell": {"a": 4.333, "b": 5.299, "c": 6.578, "alpha": 111.66, "beta": 98.27, "gamma": 91.94}, "sites": [["Cr", "1a", 0, 0, 0], ["Sn", "2i", 0.3865, 0.3245, 0.6703], ["F", "2i", 0.2232, 0.3261, 0.2355], ["F", "2i", 0.303, 0.7743, 0.0847], ["F", "2i", 0.2857, 0.8573, 0.5387]], "relaxed_in": "r²SCAN+U+rVV10 (U = 1 eV on Cr)", "starting_structure": "a calculated one from the Alexandria database"}, "values": {"mean_charges_e": {"Cr": 1.55, "Sn": 1.63, "F": -0.8}, "mean_basin_volumes_Å3": {"Cr": 13.5, "Sn": 20.2, "F": 14.1}}, "ground_state": {"method": "r²SCAN+U+rVV10", "program": "our DFT code", "energy_above_hull_meV_per_atom": 110, "magnetic_order": "antiferromagnetic", "kind_of_order_is_decided_in_this_method": false}, "notes_on_the_results": {"notes": ["The remaining notes are on the crystal's structure and ground state.", "Started from a learned potential's guess instead, DFT relaxes the crystal into another form, with space group P-1 and 15.39 Å³ per atom, which is 16 meV per atom lower, and which the energy above the hull doesn't count."]}, "run_times": {"this_property": ["Our DFT code, r²SCAN+U+rVV10 single point with Bader charges (18 atoms, 160 k-points, spin-polarised): 32 s on 16 vCPUs (AMD EPYC)."]}}